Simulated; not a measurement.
{"formula": "Rb2TlInCl4", "space_group": "P2/m", "property": "refractive index and optical absorption", "method": {"name": "r²SCAN+rVV10 by independent particles, moved to HSE06's gap, without excitons, local fields, phonons or spin–orbit coupling", "program": "dft", "known_error": "In our tests on 54 crystals with direct gaps over 1.2 eV, it missed the refractive index measured below the gap by 3% on average, while Abbe numbers were about a quarter too high, and absorption near the edge was often only half the measured."}, "notes": ["If p, d or f levels of Tl form a band edge, spin–orbit coupling mixes them, which can brighten a weak or forbidden transition, though not one that parity forbids, and can shrink the spread between polarisations.", "The onsets share the error of HSE06's gap. In our tests on 150 semiconductors to which it gave 1 to 4 eV, HSE06 missed the measured gap by 0.3 eV on average, and was up to about 1 eV too narrow in ionic ones.", "In our tests on five halides of Tl or Pb, HSE06's gap with the coupling was 0.4 to 1.0 eV narrower than the measured one.", "Coordinates of k are in the reciprocal axes of the conventional cell.", "The remaining notes are on the crystal's structure and ground state.", "Without spin–orbit coupling, the gap in r²SCAN+rVV10 of a halide of Tl or Pb is typically about 10% too narrow.", "With spin–orbit coupling a gap in r²SCAN+rVV10 is usually too narrow, so it needn't be nearer the real one than the gap without."], "caution": "Some of these results are doubtful; see the notes after them.", "values": {"refractive_index_at_long_wavelengths": 1.82, "electronic_permittivity": 3.32, "refractive_index_at_589_nm": 1.87, "birefringence_at_long_wavelengths": 0.003, "birefringence_at_589_nm": 0.002, "abbe_number": 21, "onset_of_direct_absorption_at_1_per_μm_eV": 4.03, "onset_above_band_gap_eV": 0.3, "onset_of_direct_absorption_at_10_per_μm_eV": 4.5, "direct_absorption_at_589_nm_per_μm": 0, "efficiency_of_an_ideal_solar_cell_0.5_μm_thick_by_direct_absorption_percent": 0.1}, "structure": {"cell": {"a": 7.876, "b": 4.57, "c": 7.912, "beta": 109.58}, "sites": [["Rb", "1a", 0, 0, 0], ["Rb", "1f", 0, 0.5, 0.5], ["Tl", "1e", 0.5, 0.5, 0], ["In", "1g", 0.5, 0, 0.5], ["Cl", "2m", 0.2547, 0, 0.7508], ["Cl", "2n", 0.2551, 0.5, 0.2523]], "relaxed_in": "r²SCAN+rVV10", "starting_structure": "a calculated one from the Alexandria database"}, "ground_state": {"method": "r²SCAN+rVV10", "program": "dft", "energy_above_hull_meV_per_atom": 67, "magnetic_order": "none"}, "notes_on_the_results": {"notes": ["Every transition is moved up by 0.61 eV, which makes the least direct gap 3.85 eV, as in HSE06. The band gap in HSE06 is 3.73 eV, and without phonons nothing is absorbed between the two.", "The transition across r²SCAN+rVV10's least direct gap, at the zone-boundary point k = (0.5, 0, 0), is weak: its Kane energy 2|p|²/m is 0.75 eV, as a mean over polarisations. The first transition at that point whose mean Kane energy is 1 eV or more lies 0.69 eV higher.", "Some polarisation reaches 1 per μm at 3.87 eV, and at 4.41 eV all of them do, a spread of 0.53 eV. The first polarisation lies perpendicular to the bc plane and the last along c, 87° apart.", "Up to 11 eV, the mean ε₂, smoothed by 0.1 eV, has peaks of 2.2 at 4.8 eV, 6.2 at 6.4 eV and 1.9 at 10.3 eV.", "Spin–orbit coupling, which is left out, narrows the least direct gap by 0.10 eV, and may move the onsets by as much."]}, "run_times": {"this_property": ["HSE06 single point with band energies (8 atoms, 16 k-points, bands at 3 k-points): 14 s on 16 vCPUs (Intel Xeon).", "r²SCAN+rVV10 single point with independent-particle optics (8 atoms, 54 k-points, 83 bands, k·p interpolation between the k-points): 57 s on 4 vCPUs (Intel Xeon).", "r²SCAN+rVV10 single point with independent-particle optics (8 atoms, 54 k-points, 1 k-point for the optics, 20 empty bands): 40 s on 4 vCPUs (Intel Xeon).", "Together these used 10 vCPU-minutes."]}}